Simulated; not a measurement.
{"formula": "Ba5Bi2O2", "space_group": "C2/m", "property": "Bader charges", "method": {"name": "r²SCAN+rVV10, with Bader's analysis of the density", "program": "our DFT code", "known_error": "In our tests on over 100 crystals, our DFT code's and VASP's mean charges of an element differed by 0.01 e in the median, and by about 0.3 e at most, in perchlorates, where our DFT code's match a calculation with all the electrons."}, "notes": ["Sites are numbered by element in the order of the structure's list, and are given only where an element's atoms differ by 0.05 e or more.", "A Bader charge is not an oxidation state: in a salt it's usually smaller, and in an alloy it also counts how the atoms share the space.", "Our own script averages the atoms' charges, and gives any maximum of the density on a bond between two like atoms of a non-metal or metalloid to those atoms.", "The values leave out spin–orbit coupling.", "The remaining notes are on the crystal's structure and ground state.", "Without spin–orbit coupling, the gap in r²SCAN+rVV10 of a compound of Pb, Bi or Po can be far wider than the real one, as it is in PbTe and Bi₂Te₃.", "With spin–orbit coupling a gap in r²SCAN+rVV10 is usually too narrow, so it needn't be nearer the real one than the gap without."], "caution": "The crystal's structure or ground state is in some doubt; see the notes after the results.", "values": {"mean_charges_e": {"Ba": 1.31, "Bi": -1.8, "O": -1.47}, "charges_of_unlike_sites_e": {"Ba1": 1.35, "Ba2": 1.24, "Ba3": 1.36}, "mean_basin_volumes_Å3": {"Ba": 29.9, "Bi": 61.7, "O": 17.4}}, "structure": {"cell": {"a": 14.108, "b": 5.568, "c": 8.103, "beta": 104.75}, "sites": [["Ba", "2a", 0, 0, 0], ["Ba", "4i", 0.1435, 0, 0.576], ["Ba", "4i", 0.3258, 0, 0.104], ["Bi", "4i", 0.4014, 0, 0.7024], ["O", "4i", 0.1611, 0, 0.8906]], "relaxed_in": "r²SCAN+rVV10", "starting_structure": "a calculated one from the Alexandria database"}, "ground_state": {"method": "r²SCAN+rVV10", "program": "our DFT code", "energy_above_hull_meV_per_atom": 89, "magnetic_order": "none"}, "notes_on_the_results": {"notes": ["The remaining notes are on the crystal's structure and ground state.", "Another structure of this formula, one from Alexandria in space group P4/mmm, lies 47 meV per atom below the crystal."]}, "run_times": {"this_property": ["Our DFT code, r²SCAN+rVV10 single point with Bader charges (9 atoms, 162 k-points): 11 s on 16 vCPUs (AMD EPYC)."]}}